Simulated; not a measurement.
{"formula": "CeBr2Cl", "space_group": "Cmcm", "property": "magnetic ground state among collinear orders", "method": {"name": "r²SCAN+rVV10", "program": "dft", "known_error": "On compounds of Ce, Yb and the actinides in our tests, it told rightly whether a magnet has a net moment or is an antiferromagnet in 29 of 41, and gave moments to 30 of 43 that have no magnetic order. Its competing phases and elements may have used any of our builds. Put on one zero, their energies agreed within 0.13 meV per atom in nine of ten, but about one magnetic run in fifty ended in another state."}, "notes": ["The moments are spins alone, and a site's is that within a sphere whose radius is about 0.4 of its atom's shortest bond.", "r²SCAN leaves the 4f electron of trivalent Ce at the Fermi level, which can make an insulator a metal. A partly filled 4f shell has several states in r²SCAN, and a calculation can end in one that is up to 0.1 eV per atom above the lowest.", "The moment on Ce is the spin alone, without the orbital moment, which opposes the spin and is usually larger."], "caution": "Some of these results are doubtful; see the notes after them.", "values": {"magnetic_order": "antiferromagnetic", "kind_of_order_is_decided_in_this_method": true, "net_moment_μB_per_formula_unit": 0.0, "site_moments_μB": {"Ce": [0.98, -0.98]}, "list_of_orders": [{"order": "the ground state's order (spins opposed in all of the Ce–Ce pairs at 4.12 Å, half at 5.02 Å, half at 6.55 Å and half at 7.50 Å)", "energy_meV_per_magnetic_atom": -148}, {"order": "spins opposed in none of the Ce–Ce pairs at 4.12 Å, none at 5.02 Å, all at 6.55 Å and all at 7.50 Å", "energy_meV_per_magnetic_atom": -143}, {"order": "spins opposed in none of the Ce–Ce pairs at 4.12 Å, all at 5.02 Å, all at 6.55 Å and none at 7.50 Å", "energy_meV_per_magnetic_atom": -143}, {"order": "spins opposed in all of the Ce–Ce pairs at 4.12 Å, half at 5.02 Å, half at 6.55 Å and none at 7.50 Å", "energy_meV_per_magnetic_atom": -143}, {"order": "parallel spins", "energy_meV_per_magnetic_atom": 0}]}, "structure": {"cell": {"a": 4.114, "b": 12.415, "c": 9.147}, "sites": [["Ce", "4c", 0, 0.2407, 0.25], ["Br", "8f", 0, 0.1402, 0.564], ["Cl", "4c", 0, 0.5904, 0.25]], "relaxed_in": "r²SCAN+rVV10", "starting_structure": "a calculated one from the Open Quantum Materials Database"}, "ground_state": {"method": "r²SCAN+rVV10", "program": "dft", "energy_above_hull_meV_per_atom": 19}, "notes_on_the_results": {"notes": ["By their coarse meshes of k-points, the list's energies can be several meV off.", "The crystal lies 19 meV per atom above another structure of this formula, one from OQMD in space group P2_1/m.", "Spins are opposed in all of the Ce–Ce pairs at 4.11 Å and in half at 5.02 Å. The spins form alternating (111) layers, 3.6 Å apart.", "This is the lowest state found from 15 collinear starts. The list's distances and energies, per Ce, are from rougher runs with fewer k-points, on the structure relaxed from parallel spins. With the two compared states relaxed and with the full k-points, this state lies 5.9 meV per Ce below parallel spins. The list leaves out further states, from −143 up.", "The list's differences are far larger than the final runs', so its states probably have other fillings of the orbitals, and those differences aren't couplings of the spins.", "Beside the open 4f shell of trivalent Ce, the gap in r²SCAN+rVV10 usually opens at the 4f levels, and one of this size was typically a third of HSE06's in our tests."]}}